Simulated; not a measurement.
{"material": "amorphous Nb₀.₆Sc₀.₄O₁.₈N₀.₂ on InAs", "family": "amorphous insulators on silicon, germanium and other cubic channels", "design": {"channel": "InAs", "host": "Nb", "guest": "Sc", "share": 0.4, "nitrogen": 0.1}, "what": "one cell of amorphous Nb₀.₆Sc₀.₄O₁.₈N₀.₂", "formula": "Nb21Sc14N7O63", "method": "Quenched from the melt with the learned potential PET-MAD, which also gave the vibrations, and relaxed with its cell in r²SCAN (our DFT code). The gap with vibrations is from one snapshot, so its difference from the gap at rest is noisy. A gap is at Γ. It passes over one filled level for every 20 anions, and up to as many empty ones that are spread over fewer than ten atoms. The optical permittivity is from r²SCAN in VASP.", "check_against_measurements": {"summary": "This method failed its check, against internal photoemission from one group on 12 channels and photoemission from seven groups on silicon. Between channels, a change in the insulator's conduction edge over the channel's valence edge was 0.68 eV off (root mean square), where 0.5 was allowed and predicting no change gives 0.70. A change of insulator was 0.69 eV off for electrons, against 0.64, and 0.87 for holes, against 0.92. Without silica, both were about twice as far off as predicting no change. Against internal photoemission, the conduction edges of insulators other than silica lay 0.5 eV too low on silicon, on average, and 0.5 eV too high on germanium. Barriers for holes were 0.7 eV too high on average, and Al₂O₃'s and HfO₂'s on silicon 0.9 to 2.3 eV too high. Nine of the alloy channels weren't compared, SiGe among them. The channel's gap, which the barrier for electrons subtracts, is unchecked, as are the density, the permittivity and the bonds.", "properties": {}}, "caveats": ["By our own rule, a cell is partly crystallised if its cations' strongest Bragg peak is over half a perfect crystal's. Glassy ones have 0.15 to 0.4 of it, and some lie between.", "The hybrid's gaps of these glasses can miss those of real films by about 2 eV either way. Silica's is 9.9 eV against a measured 8.9 (Afanas'ev and Stesmans, 2000)."], "quench_ps": 14.7, "partly_crystallised": false, "gap_ev": {"r2scan": 3.033, "hse06": 3.918, "dielectric_dependent_pbe0": 4.306, "dielectric_dependent_pbe0_with_vibrations": 3.999}, "cations": {"Nb": {"anions_around": 5.81, "median_bond_angstrom": 1.983}, "Sc": {"anions_around": 5.857, "median_bond_angstrom": 2.113}}, "largest_force_left_ev_angstrom": 0.105, "structure_from_learned_potential": {"lattice_angstrom": [[11.357, 0.0, 0.0], [0.0, 11.357, 0.0], [0.0, 0.0, 11.357]], "sites_fractional": [["Nb", 0.9158, 0.205, 0.3452], ["O", 0.9863, 0.0489, 0.2816], ["Nb", 0.3428, 0.868, 0.307], ["Sc", 0.9644, 0.2928, 0.8923], ["Nb", 0.241, 0.6694, 0.5284], ["O", 0.1063, 0.0364, 0.6426], ["O", 0.9032, 0.5436, 0.2268], ["Sc", 0.1646, 0.0753, 0.337], ["Sc", 0.3822, 0.1053, 0.1824], ["O", 0.657, 0.1256, 0.5514], ["Sc", 0.6664, 0.3075, 0.4928], ["O", 0.7118, 0.8118, 0.8243], ["N", 0.5168, 0.8174, 0.2772], ["O", 0.0735, 0.6866, 0.5763], ["O", 0.1561, 0.4422, 0.2124], ["O", 0.3032, 0.0138, 0.7804], ["O", 0.4935, 0.2915, 0.5925], ["Nb", 0.528, 0.6507, 0.3265], ["O", 0.6636, 0.8823, 0.5224], ["N", 0.6111, 0.649, 0.4692], ["O", 0.5474, 0.2435, 0.3588], ["Nb", 0.7199, 0.4865, 0.9786], ["O", 0.8083, 0.6265, 0.9296], ["Nb", 0.3855, 0.517, 0.9145], ["Nb", 0.2118, 0.0665, 0.9091], ["O", 0.7548, 0.9251, 0.2351], ["Sc", 0.8847, 0.4237, 0.629], ["O", 0.4503, 0.9392, 0.5703], ["O", 0.7105, 0.3842, 0.6378], ["O", 0.0786, 0.1503, 0.8863], ["O", 0.4727, 0.9696, 0.1022], ["O", 0.4526, 0.3995, 0.8282], ["O", 0.5742, 0.5759, 0.9264], ["O", 0.8642, 0.606, 0.686], ["Nb", 0.0016, 0.1444, 0.59], ["N", 0.8818, 0.0528, 0.5013], ["O", 0.187, 0.5891, 0.3905], ["Sc", 0.5892, 0.3108, 0.756], ["Nb", 0.6075, 0.8883, 0.1542], ["O", 0.2461, 0.2084, 0.24], ["O", 0.9124, 0.9176, 0.9675], ["O", 0.4418, 0.0224, 0.3296], ["Nb", 0.6305, 0.2814, 0.2202], ["Nb", 0.805, 0.0297, 0.9212], ["O", 0.9889, 0.8185, 0.1805], ["Nb", 0.5293, 0.7784, 0.5535], ["O", 0.8524, 0.1748, 0.9644], ["N", 0.2237, 0.3033, 0.6986], ["Nb", 0.8604, 0.7196, 0.8], ["O", 0.29, 0.7464, 0.2092], ["O", 0.0907, 0.3509, 0.0155], ["O", 0.9785, 0.3274, 0.2633], ["O", 0.2516, 0.9782, 0.2128], ["Sc", 0.31, 0.8294, 0.8289], ["Sc", 0.269, 0.9671, 0.6005], ["O", 0.6518, 0.4147, 0.1132], ["O", 0.0035, 0.4397, 0.7869], ["N", 0.3849, 0.7348, 0.4502], ["O", 0.0121, 0.7424, 0.8469], ["O", 0.9969, 0.8481, 0.4356], ["Sc", 0.1143, 0.3956, 0.3923], ["O", 0.5819, 0.1575, 0.8259], ["O", 0.6685, 0.0055, 0.009], ["O", 0.2636, 0.7973, 0.6625], ["Sc", 0.2741, 0.5747, 0.2291], ["Nb", 0.9222, 0.7212, 0.5257], ["N", 0.0704, 0.2067, 0.4453], ["O", 0.6992, 0.4203, 0.348], ["O", 0.3407, 0.4638, 0.0645], ["O", 0.8733, 0.5526, 0.479], ["O", 0.4787, 0.8923, 0.8755], ["Nb", 0.015, 0.4775, 0.111], ["O", 0.2369, 0.5179, 0.8449], ["Nb", 0.5668, 0.7519, 0.8792], ["Nb", 0.1502, 0.4486, 0.7087], ["O", 0.8826, 0.4235, 0.0194], ["Nb", 0.9102, 0.888, 0.2965], ["N", 0.3166, 0.1524, 0.0043], ["Nb", 0.7831, 0.5662, 0.334], ["O", 0.8486, 0.2881, 0.4736], ["O", 0.5253, 0.7211, 0.7057], ["O", 0.2802, 0.5421, 0.6175], ["Sc", 0.495, 0.0855, 0.4796], ["O", 0.767, 0.1954, 0.2469], ["O", 0.9364, 0.2487, 0.702], ["Sc", 0.5049, 0.0734, 0.9466], ["O", 0.6172, 0.7716, 0.0421], ["O", 0.7179, 0.379, 0.866], ["O", 0.8017, 0.0321, 0.7526], ["O", 0.0612, 0.437, 0.5607], ["O", 0.2806, 0.3687, 0.4391], ["O", 0.4269, 0.527, 0.2888], ["O", 0.1888, 0.899, 0.952], ["Nb", 0.7598, 0.9982, 0.5942], ["O", 0.8609, 0.8261, 0.6409], ["O", 0.3892, 0.6895, 0.9028], ["Nb", 0.3291, 0.2889, 0.5678], ["O", 0.8292, 0.7387, 0.3713], ["O", 0.5357, 0.1967, 0.1184], ["O", 0.32, 0.1314, 0.5177], ["Sc", 0.2392, 0.311, 0.0966], ["O", 0.666, 0.6302, 0.2294], ["O", 0.0708, 0.6169, 0.0574], ["Sc", 0.0472, 0.8011, 0.0099], ["O", 0.2314, 0.9237, 0.4284]]}, "structure_after_r2scan": {"lattice_angstrom": [[11.58, -0.068, 0.023], [-0.068, 10.689, 0.532], [0.023, 0.532, 11.389]], "sites_fractional": [["Nb", 0.8791, 0.2226, 0.3575], ["O", 0.9561, 0.0925, 0.2571], ["Nb", 0.343, 0.8598, 0.3195], ["Sc", 0.928, 0.3174, 0.9401], ["Nb", 0.2533, 0.6359, 0.5539], ["O", 0.1127, 0.013, 0.6556], ["O", 0.8884, 0.5939, 0.226], ["Sc", 0.13, 0.0633, 0.3248], ["Sc", 0.3733, 0.0984, 0.1561], ["O", 0.6452, 0.1273, 0.5732], ["Sc", 0.6661, 0.3188, 0.5219], ["O", 0.7189, 0.8639, 0.7549], ["N", 0.5145, 0.8373, 0.2797], ["O", 0.0923, 0.7093, 0.5578], ["O", 0.1436, 0.4606, 0.2376], ["O", 0.3334, 0.0093, 0.7681], ["O", 0.5027, 0.3327, 0.6249], ["Nb", 0.5228, 0.6533, 0.3258], ["O", 0.6488, 0.8978, 0.5062], ["N", 0.6246, 0.6518, 0.4613], ["O", 0.5388, 0.2567, 0.4044], ["Nb", 0.7182, 0.502, 0.9843], ["O", 0.7674, 0.6773, 0.9081], ["Nb", 0.3712, 0.4787, 0.9332], ["Nb", 0.2137, 0.0965, 0.8543], ["O", 0.7449, 0.9398, 0.1913], ["Sc", 0.8939, 0.4388, 0.6332], ["O", 0.4427, 0.9111, 0.5546], ["O", 0.7264, 0.3881, 0.665], ["O", 0.0961, 0.2148, 0.8983], ["O", 0.4983, 0.9956, 0.0727], ["O", 0.4667, 0.3637, 0.8695], ["O", 0.5759, 0.569, 0.9133], ["O", 0.8638, 0.6227, 0.681], ["Nb", 0.9991, 0.117, 0.59], ["N", 0.8622, 0.0594, 0.4782], ["O", 0.2013, 0.5795, 0.4143], ["Sc", 0.6079, 0.3173, 0.784], ["Nb", 0.6021, 0.8661, 0.1351], ["O", 0.2159, 0.1732, 0.1972], ["O", 0.9022, 0.9033, 0.8934], ["O", 0.4191, 0.0317, 0.3199], ["Nb", 0.5853, 0.3309, 0.2545], ["Nb", 0.7822, 0.0271, 0.8742], ["O", 0.9754, 0.8674, 0.1415], ["Nb", 0.5378, 0.7586, 0.5599], ["O", 0.8469, 0.1427, 0.959], ["N", 0.2421, 0.2404, 0.7086], ["Nb", 0.874, 0.7482, 0.7802], ["O", 0.3555, 0.6827, 0.258], ["O", 0.0385, 0.3466, 0.0713], ["O", 0.9572, 0.3698, 0.3007], ["O", 0.2665, 0.9239, 0.1912], ["Sc", 0.302, 0.8141, 0.8319], ["Sc", 0.2773, 0.9656, 0.5957], ["O", 0.6636, 0.4434, 0.1303], ["O", 0.9851, 0.4258, 0.7994], ["N", 0.3979, 0.6945, 0.4757], ["O", 0.0167, 0.7175, 0.8396], ["O", 0.0155, 0.8851, 0.3886], ["Sc", 0.1047, 0.3936, 0.4138], ["O", 0.622, 0.1306, 0.8348], ["O", 0.6758, 0.9108, 0.9615], ["O", 0.2712, 0.7763, 0.6687], ["Sc", 0.3054, 0.5036, 0.2709], ["Nb", 0.952, 0.7555, 0.5036], ["N", 0.0709, 0.1889, 0.4458], ["O", 0.701, 0.4468, 0.373], ["O", 0.3284, 0.4254, 0.0883], ["O", 0.898, 0.5794, 0.4727], ["O", 0.4749, 0.8657, 0.8588], ["Nb", 0.0051, 0.5046, 0.1456], ["O", 0.226, 0.4215, 0.8794], ["Nb", 0.6024, 0.7565, 0.8738], ["Nb", 0.1342, 0.3731, 0.735], ["O", 0.8802, 0.4845, 0.0232], ["Nb", 0.8937, 0.9225, 0.2581], ["N", 0.3163, 0.1401, 0.9663], ["Nb", 0.7786, 0.6011, 0.3478], ["O", 0.8488, 0.2995, 0.5012], ["O", 0.5527, 0.7002, 0.7167], ["O", 0.2824, 0.4822, 0.6474], ["Sc", 0.5119, 0.0647, 0.4644], ["O", 0.7354, 0.2296, 0.2833], ["O", 0.0025, 0.2484, 0.6834], ["Sc", 0.4755, 0.0459, 0.8959], ["O", 0.5573, 0.7362, 0.0444], ["O", 0.7362, 0.3645, 0.9023], ["O", 0.8373, 0.0781, 0.7147], ["O", 0.0758, 0.4438, 0.5839], ["O", 0.2868, 0.363, 0.4321], ["O", 0.4844, 0.4801, 0.2821], ["O", 0.1737, 0.9165, 0.914], ["Nb", 0.7536, 0.9951, 0.5898], ["O", 0.8997, 0.858, 0.6226], ["O", 0.3483, 0.6482, 0.9023], ["Nb", 0.3504, 0.2994, 0.5799], ["O", 0.8288, 0.7831, 0.3725], ["O", 0.497, 0.2408, 0.1648], ["O", 0.3667, 0.1343, 0.5409], ["Sc", 0.1946, 0.2864, 0.0453], ["O", 0.667, 0.6776, 0.2317], ["O", 0.0738, 0.6413, 0.0687], ["Sc", 0.0383, 0.8161, 0.9834], ["O", 0.2342, 0.9303, 0.4273]]}, "run_times": ["r²SCAN and HSE06 on the channel's crystal in our DFT code (8 atoms): 52 s on 16 vCPUs (AMD EPYC).", "melt, quench and vibrations of the glass with PET-MAD, 6 runs (105 atoms): 1,361 to 3,015 s each on 4 vCPUs (AMD EPYC, Intel Xeon).", "r²SCAN relaxation of the glass in our DFT code, 6 runs (105 atoms): 196 to 977 s each on 16 vCPUs (AMD EPYC, Intel Xeon).", "levels of the glass in our DFT code, once with HSE06 and twice with dielectric-dependent PBE0, 6 runs (105 atoms): 303 to 821 s each on 16 vCPUs (AMD EPYC, Intel Xeon).", "melt and quench of the insulator on the channel with PET-MAD, 10 runs (249 atoms): 720 to 1,982 s each on 16 vCPUs (AMD EPYC, Intel Xeon).", "r²SCAN relaxation of the stack in our DFT code, 10 runs (249 atoms): 350 to 1,482 s each on 16 vCPUs (AMD EPYC, Intel Xeon)."]}